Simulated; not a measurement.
{"formula": "Rb(NH3)2F", "space_group": "C2/c", "property": "relaxed structure and formation energy", "method": {"name": "r²SCAN", "program": "dft", "known_error": "On compounds other than oxides and halides in our tests, it missed measured formation enthalpies by 0.06 eV per atom and volumes by 1.6% on average. Its competing phases and elements may have used any of our builds. Put on one zero, their energies agreed within 0.13 meV per atom in nine of ten, but about one magnetic run in fifty ended in another state."}, "notes": ["The hull is built from a list of measured and predicted phases of these elements, in the same method. Most of those were relaxed by a learned potential and then loosely by DFT, which in a few left the potential's cell as it was.", "The formation energy leaves out zero-point energy, which matters with so much hydrogen, and in our tests those of compounds rich in N–H bonds lay 0.06 to 0.19 eV per atom below their measured enthalpies.", "A label such as H1 counts that element's sites, in the structure's order.", "The formation energy is relative to bcc Rb, N₂ molecules, H₂ molecules and F₂ molecules.", "Our list of phases has no other structure of this formula, so none was compared.", "The gap in r²SCAN is typically 20 to 30% too narrow, by our tests."], "structure": {"cell": {"a": 6.336, "b": 11.369, "c": 5.599, "beta": 99.85}, "sites": [["Rb", "4e", 0, 0.1634, 0.25], ["N", "8f", 0.2317, 0.4275, 0.1181], ["H", "8f", 0.1039, 0.3907, 1.0077], ["H", "8f", 0.1718, 0.1417, 0.8165], ["H", "8f", 0.1831, 0.4661, 0.2629], ["F", "4e", 0, 0.7269, 0.25]], "relaxed_in": "r²SCAN", "before_relaxation": {"source": "a calculated one from the Alexandria database", "space_group": "C2/c", "cell": {"a": 7.105, "b": 11.321, "c": 5.505, "beta": 100.34}, "sites": [["Rb", "4e", 0, 0.1574, 0.25], ["N", "8f", 0.2316, 0.4228, 0.106], ["H", "8f", 0.1177, 0.3821, 0.995], ["H", "8f", 0.1761, 0.1444, 0.8219], ["H", "8f", 0.1874, 0.4646, 0.251], ["F", "4e", 0, 0.7364, 0.25]]}}, "values": {"formation_energy_eV_per_atom": -0.828, "energy_above_hull_meV_per_atom": 18, "cohesive_energy_eV_per_atom": 3.35, "band_gap_eV": 5.11, "gap_is_direct": true, "least_direct_gap_eV": 5.11, "density_g_per_cm3": 2.32, "volume_Å3_per_atom": 9.93, "magnetic_order": "none", "dimensions_of_bonding": 3, "is_polar": false, "nearest_neighbours_Å": {"N–H": 1.02, "H–F": 1.85, "Rb–F": 3.07}, "neighbours": {"Rb": "4 F (2 at 3.07 and 2 at 3.25 Å) and 8 N at 3.07 to 3.80 Å", "N": "3 H (2 at 1.02 and 1 at 1.03 Å) and 4 Rb at 3.07 to 3.80 Å", "H1": "1 N at 1.02 Å, facing 1 F at 1.99 Å (N–H···F 147°)", "H2": "1 N at 1.03 Å, facing 1 F at 1.85 Å (N–H···F 171°)", "H3": "1 N at 1.02 Å, facing 1 N at 2.30 Å (N–H···N 155°)", "F": "2 H at 1.85 Å (bonded to other atoms) and 4 Rb (2 at 3.07 and 2 at 3.25 Å)"}, "lowest_mixture_of_other_formulas": [{"formula": "NH3", "space_group": "P2_13", "share_of_atoms": 0.8, "formation_energy_eV_per_atom": -0.34, "structure_is_from": "the Materials Project"}, {"formula": "RbF", "space_group": "Fm-3m", "share_of_atoms": 0.2, "formation_energy_eV_per_atom": -2.87, "structure_is_from": "the Materials Project"}], "energy_above_that_mixture_meV_per_atom": 18}, "notes_on_the_results": {"notes": ["DFT reaches this structure both by itself and after a learned potential has taken the relaxation's first steps. No distortion of lower symmetry was looked for, except any that an order of spins or orbitals brings, so the crystal may be unstable against one.", "No moments survive from a start with parallel spins.", "The band gap is direct, at Γ."]}, "run_times": {"relaxation_and_ground_state": ["The learned potential PET-MAD, first guess at the structure, which DFT may not use (20 atoms): 11 s on 4 vCPUs (AMD EPYC).", "r²SCAN single point, 2 runs (20 atoms, spin-polarised): 11 s (45 k-points) and 12 s (40 k-points) on 4 vCPUs (Intel Xeon).", "r²SCAN single point (20 atoms, 200 k-points): 3 s on 16 vCPUs (AMD EPYC).", "r²SCAN relaxation, 3 runs (20 atoms): from 5 s (45 k-points, 9 steps) to 16 s (30 k-points, 8 steps) on 16 vCPUs, summing to 27 s.", "r²SCAN single point with band energies (20 atoms, 45 k-points, bands at 112 k-points): 3 s on 16 vCPUs (AMD EPYC).", "r²SCAN single point with band energies (20 atoms, 45 k-points, bands at 5 k-points): 9 s on 4 vCPUs (Intel Xeon).", "Together these used 12 vCPU-minutes."]}}